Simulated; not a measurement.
{"formula": "Cs3La2DyTe6", "space_group": "C2/m", "property": "effective masses", "method": {"name": "r²SCAN+rVV10 without spin–orbit coupling or phonons, as the bare bands' conductivity masses, averaged over each edge's carriers at 300 K", "program": "Our DFT code and BoltzTraP2 26.3.1", "known_error": "We have no test with 4f electrons in the core, and in our tests against HSE06 with spin–orbit coupling, r²SCAN's mean masses were 8% off for the electrons of 12 semiconductors and 13% off for the holes of nine, which were mostly too light."}, "notes": ["A carrier's mass is the harmonic mean over directions.", "The distance to the next band is the least at one k-point, among the states within 0.1 eV of the edge.", "Spin–orbit coupling on its heavy atoms can change the masses markedly.", "Real 4f levels, which are left out, can lie within the gap, and then take the place of a band edge.", "Coordinates of k are in the reciprocal axes of the conventional cell.", "The remaining notes are on the crystal's structure and ground state.", "Dy is calculated as trivalent, with its 4f electrons held in the core, so their moment and levels are left out. Its PAW file is pslibrary's, regenerated with an added f projector that was set by agreement with VASP.", "The gap in r²SCAN+rVV10 is typically 20 to 30% too narrow, by our tests.", "With spin–orbit coupling a gap in r²SCAN+rVV10 is usually too narrow, so it needn't be nearer the real one than the gap without.", "The ground state's values with spin–orbit coupling are our DFT code's without it, plus the changes that VASP finds in r²SCAN, since our DFT code can't add it with our PAW files that hold 4f electrons in the core."], "caution": "The crystal's structure or ground state is in some doubt; see the notes after the results.", "values": {"electron_mass_mₑ": 0.53, "electron_masses_by_direction_mₑ": {"along b": 0.49, "at 2° from a": 0.5, "at 2° from the normal to the ab plane": 0.63}, "electron_density_of_states_mass_mₑ": 1.3, "effective_density_of_conduction_states_at_300_K_per_cm3": 3.7e+19, "conduction_bottom_at": "zone-boundary point k = (0, 1, 0)", "distance_to_the_next_conduction_band_eV": 0.24, "hole_mass_mₑ": 0.74, "hole_masses_by_direction_mₑ": {"along a": 0.53, "along b": 0.54, "normal to the ab plane": 3.0}, "hole_density_of_states_mass_mₑ": 1.3, "effective_density_of_valence_states_at_300_K_per_cm3": 3.9e+19, "valence_top_at": "Γ", "distance_to_the_next_valence_band_eV": 0.0}, "structure": {"cell": {"a": 8.053, "b": 13.947, "c": 9.255, "beta": 106.87}, "sites": [["Cs", "2a", 0, 0, 0], ["Cs", "4g", 0, 0.3295, 0], ["La", "4h", 0, 0.1662, 0.5], ["Dy", "2d", 0, 0.5, 0.5], ["Te", "4i", 0.2445, 0, 0.6973], ["Te", "8j", 0.2258, 0.3392, 0.6954]], "relaxed_in": "r²SCAN+rVV10", "starting_structure": "a calculated one from the Alexandria database"}, "ground_state": {"method": "r²SCAN+rVV10", "program": "our DFT code", "energy_above_hull_meV_per_atom": 5, "magnetic_order_without_4f_moments": "none"}, "notes_on_the_results": {"notes": ["Two bands meet at the valence top, to within 5 meV.", "The remaining notes are on the crystal's structure and ground state.", "The ground state's band edges weren't searched for again with spin–orbit coupling, so its gap with that may be too wide."]}, "run_times": {"this_property": ["Our DFT code, r²SCAN+rVV10 single point with band energies, 6 runs (12 atoms, 3×3×3 k-mesh): from 14 s (bands at 33 k-points) to 63 s (bands at 320 k-points) on 16 vCPUs (Intel Xeon), summing to 4.2 min.", "BoltzTraP2, band interpolation and Boltzmann transport (12 atoms, 6 bands, 748 irreducible k-points): 20 s on 4 vCPUs (AMD EPYC).", "Together these used 68 vCPU-minutes."]}}